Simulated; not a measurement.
{"property": "hyperfine couplings of a paramagnetic defect, as ESR and ENDOR would see them", "host": "β-Ga₂O₃", "formula": "Ga2O3", "defect": "Hf on a site of Ga next to Li on a site of Ga", "symbol": "Hf_Ga–Li_Ga", "charge": 1, "spin_S": "1", "lies_on": "site 1 of Ga's 2 kinds (4 O at a mean 1.84 Å in the crystal) and site 2 of Ga's 2 kinds (6 O at a mean 2.00 Å in the crystal)", "method": "Every coupling is calculated by DFT, and not measured, in the plane-wave PAW program VASP 6.6.1 (a patched build), with the tensors as in Szász, Hornos, Marsman and Gali (Phys. Rev. B 88, 075202). Each is under its method's name: the screened hybrid HSE06; DD-PBE0, an unscreened hybrid with a share of 1/ε∞ = 0.265 of exact exchange (with ε∞ from r²SCAN in our DFT code); the meta-GGA r²SCAN; or the GGA PBEsol. With less exact exchange a trapped carrier tends to spread further. The cell has 170 sites, on r²SCAN's lattice from our DFT code, with the Γ point alone, a cutoff of 435 eV and the PAW files Ga_d_GW, Hf_sv, Li_sv_GW and O. The starting structure and the spin came from an earlier search over sites, shapes and spins, in r²SCAN and HSE06 in our DFT code. HSE06 relaxed it at that spin, aiming at forces under 0.05 eV/Å. Each method was then made self-consistent at that one structure and spin, from HSE06's orbitals. The contact term includes VASP's perturbative term for the core's polarisation at O, which VASP finds with a GGA's potential in every method. It leaves out the frozen core's polarisation at Ga and Hf. No quadrupole coupling is given for Hf, as the field gradient there depends too much on the PAW file or on spin–orbit coupling. No zero-field splitting is given, since this method can't give one for spins on heavier atoms or on separate anions. The calculation is scalar-relativistic, with no spin–orbit coupling, and so has no g shift and no orbital term. It has no vibrations either. Nuclear spins, moments and abundances are from EasySpin's table, after Stone (IAEA INDC(NDS)-0658 and 0650).", "lab_check": "For nuclei other than transition-metal guests' own, the method passed its check against 73 measured couplings of 45 centres: HSE06's median error in a coupling's size was 7%, with 65 within 30%. DD-PBE0's was 7%, r²SCAN's 10% and PBEsol's 19%. HSE06's median error in 16 measured quadrupole couplings' sizes was 8%, and 58 of 71 centres had the point group of their source's model. Signs weren't checked, and many of the measured values were read from abstracts or from others' tables. Another 8 measured centres have no finished calculation.", "known_error": "In tests in HSE06 on a few centres, the largest coupling of the atom with the most spin changed by up to 7% in a cell twice as large (5 centres, in SiC, AlN, Si₃N₄ and HfO₂), by up to 3% with a higher cutoff and finer grids (9 centres), and by under 1% when relaxed further (10). In the first two of those tests, weaker couplings changed by up to 11% and 6%. All of those were at the Γ point. For five more centres in smaller cells of InGaZnO₄, In₂O₃ and ZnO, three of them at a mean-value point, the higher cutoff and finer grids changed none by over 4%. In narrower gaps the spin reaches further, and the errors are larger: for Se⁺ in Si, in PBEsol, 512 sites on a mesh changed the nearest Si's coupling by about 20%, and a weaker one by over a factor of two. Each PAW file was tested on a few small radicals or free ions, against all-electron X2C in PySCF in the same functional, with the coupling's operator by our own code. Each isotope below has VASP's error in a for the worst test with s-like spin, and for the worst with pure p or d spin, whose a comes from polarisation alone, where there was such a test. Those errors are percentages of the all-electron HSE06 value, and a positive one lies on the side away from zero. With p or d spin, much of r²SCAN's and PBEsol's difference from HSE06 in a is this error in the core's treatment, so b and the atoms' spins compare the functionals more fairly. The field gradients weren't tested in that way. Quadrupole couplings of B, Zn, Ga, Ge and In may be somewhat off. Searching 61 defects again, with three times the random moves, found a lower state at 7 of their 183 stable charges (4%).", "definitions": "Couplings are for H = S·A·I, with the state's whole spin S, and include the sign of the isotope's magnetic moment. The isotropic part a is the contact term. The axial part b is half of the dipolar principal value of largest size, so an axial tensor has a + 2b along its axis and a − b across it. At g = 2, 28.0 MHz splits a line by 1 mT. Vzz is the electric field gradient's principal value of largest size, and η is |Vxx − Vyy|/|Vzz|. In the methods other than HSE06, b and Vzz are from the principal values whose axes lie nearest to HSE06's. An atom's spin is the net spin, in electrons, of all the space that is nearer to it than to any other atom, so a vacancy's is shared among its neighbours. The parts by angular momentum are those within its PAW sphere, which misses much of a diffuse orbital and can take in some of a neighbour's. Places are in Å from the defect's middle. They and the axes are in the Cartesian frame of the primitive cell below. A small v is a vacancy.", "notes": ["The quadrupole coupling of Li may be somewhat too large. "], "structure_in_HSE06": {"in_words": "One Hf lies on a 6-fold site of Ga, with 6 O at 2.02 to 2.15 Å. One Li lies on a 4-fold site of Ga, with 4 O at 1.82 to 1.94 Å. Those two atoms are 3.27 Å apart.", "atoms_as_element_x_y_z_spin": ["Hf 0.71 0.71 -1.29 0.00", "Li -0.71 -0.71 1.29 0.00", "O -1.77 0.75 1.08 0.01", "O 0.68 -0.84 0.06 0.00", "O -1.75 -2.31 1.03 0.84", "O -0.38 -0.77 3.20 0.92", "O -1.28 0.75 -1.67 0.00", "O 1.08 -0.85 -2.54 0.00", "O 1.09 2.33 -2.50 0.00", "O 2.71 0.79 -0.61 0.00", "O 0.57 2.29 0.16 0.00"]}, "spin_on_all_atoms_by_element": {"HSE06": {"Ga": -0.04, "Hf": 0.0, "Li": 0.0, "O": 2.04}, "DD-PBE0": {"Ga": -0.04, "Hf": 0.0, "Li": 0.0, "O": 2.04}, "r²SCAN": {"Ga": -0.04, "Hf": 0.0, "Li": -0.01, "O": 2.05}, "PBEsol": {"Ga": -0.03, "Hf": 0.0, "Li": -0.01, "O": 2.04}}, "isotopes": {"⁷Li": {"I": "3/2", "γ/2π_MHz/T": 16.548, "Q_barn": -0.04, "natural_abundance_percent": 92.41, "tests_on_radicals": {"with s-like spin": {"all_electron_a_in_HSE06_MHz": 385, "VASP's_error_percent": {"HSE06": -5, "r²SCAN": -7, "PBEsol": -4}}}}, "¹⁷⁷Hf": {"I": "7/2", "γ/2π_MHz/T": 1.728, "Q_barn": 3.37, "natural_abundance_percent": 18.6, "tests_on_radicals": {"with pure d spin": "none", "with s-like spin": {"all_electron_a_in_HSE06_MHz": 511, "VASP's_error_percent": {"HSE06": 10, "r²SCAN": 10, "PBEsol": 12}}, "VASP's_error_in_b_in_HSE06_percent": -7}}, "¹⁷O": {"I": "5/2", "γ/2π_MHz/T": -5.774, "Q_barn": -0.0256, "natural_abundance_percent": 0.038, "tests_on_radicals": {"with s-like spin": {"all_electron_a_in_HSE06_MHz": -275, "VASP's_error_percent": {"HSE06": 3, "r²SCAN": 15, "PBEsol": 6}}, "with pure p spin": {"all_electron_a_in_HSE06_MHz": -58.8, "VASP's_error_percent": {"HSE06": 5, "r²SCAN": 69, "PBEsol": 19}}, "VASP's_error_in_b_in_HSE06_percent": 2}}, "⁶⁹Ga": {"I": "3/2", "γ/2π_MHz/T": 10.248, "Q_barn": 0.171, "natural_abundance_percent": 60.108, "tests_on_radicals": {"with s-like spin": {"all_electron_a_in_HSE06_MHz": 1783, "VASP's_error_percent": {"HSE06": -1, "r²SCAN": -3, "PBEsol": 0}}, "with pure p spin": {"all_electron_a_in_HSE06_MHz": -310, "VASP's_error_percent": {"HSE06": 22, "r²SCAN": 31, "PBEsol": 5}}, "VASP's_error_in_b_in_HSE06_percent": -2}}}, "about_the_shells": "No symmetry was imposed on the runs. The approximate point group has those of the crystal's operations that keep the nearby atoms within 0.07 Å (0.2 Å in a flexible network, if its bonds match), and the main spins and their couplings within 15%, in HSE06 or on a mesh if one was run. Spins and tensors are averaged over it, since the supercell and its k-point often have less symmetry than the defect. Where they split like nuclei by more than that, the group found is too low. A shell is the nuclei of one element that lie about as far from the defect's middle and whose principal values match within about 5% of the largest, by symmetry or by chance. Its values are their mean, and its place, neighbours and axis are those of one of them. Only the defect's own atoms, those with the most spin and the most strongly coupled are given, and none that lies nearly as close to the defect's image in the next cell. The values are for one frozen structure, whose spin can be gathered on fewer atoms than ESR finds. A real centre that hops or tunnels between like distortions shows their average, and one on another of the host's sites may differ.", "approximate_point_group": "C1", "shells": [{"nucleus": "⁷Li", "count": 1, "role": "the defect's own", "place_Å": "-0.71 -0.71 1.29", "from_the_nearest_atom_with_the_most_spin_Å": 1.94, "neighbours": "4 O at 1.82 to 1.94 Å", "spin_on_each_atom": {"HSE06": -0.004, "DD-PBE0": -0.004, "r²SCAN": -0.007, "PBEsol": -0.005}, "spin_in_its_sphere_in_HSE06": {"s": -0.001, "p": -0.002}, "isotropic_a_MHz": {"HSE06": -3.15, "DD-PBE0": -3.17, "PBEsol": -2.73}, "axial_b_MHz": {"HSE06": -1.6, "DD-PBE0": -1.62, "r²SCAN": -1.41, "PBEsol": -1.07}, "principal_values_in_HSE06_MHz": [-6.35, -2.38, -0.71], "axis_of_b_in_HSE06": "0.83 -0.56 -0.08", "quadrupole_coupling_eQVzz/h_MHz": {"HSE06": 0.17, "DD-PBE0": 0.17, "r²SCAN": 0.14, "PBEsol": 0.1}}, {"nucleus": "¹⁷⁷Hf", "count": 1, "role": "the defect's own", "place_Å": "0.71 0.71 -1.29", "from_the_nearest_atom_with_the_most_spin_Å": 4.85, "neighbours": "6 O at 2.02 to 2.15 Å", "spin_on_each_atom": {"HSE06": 0.0, "DD-PBE0": 0.0, "r²SCAN": 0.0, "PBEsol": 0.0}, "isotropic_a_MHz": {"HSE06": -0.04, "DD-PBE0": -0.01, "r²SCAN": -0.09, "PBEsol": -0.22}, "axial_b_MHz": {"HSE06": 0.02, "DD-PBE0": 0.02, "r²SCAN": 0.02, "PBEsol": 0.04}, "principal_values_in_HSE06_MHz": [-0.06, -0.05, 0.0]}, {"nucleus": "¹⁷O", "count": 1, "role": "the one with the most spin in HSE06", "place_Å": "-0.38 -0.77 3.20", "neighbours": "1 Li at 1.94 Å and 2 Ga at 2.01 to 2.02 Å", "spin_on_each_atom": {"HSE06": 0.924, "DD-PBE0": 0.929, "r²SCAN": 0.856, "PBEsol": 0.689}, "spin_in_its_sphere_in_HSE06": {"s": 0.013, "p": 0.725}, "isotropic_a_MHz": {"HSE06": -24.2, "DD-PBE0": -24.9, "r²SCAN": -49.8, "PBEsol": -12.1}, "core's_part_of_a_in_HSE06_MHz": 57.6, "axial_b_MHz": {"HSE06": -67.1, "DD-PBE0": -67.5, "r²SCAN": -62.8, "PBEsol": -48.0}, "principal_values_in_HSE06_MHz": [-158, 43.6, 42.3], "axis_of_b_in_HSE06": "1.00 -0.01 0.08", "quadrupole_coupling_eQVzz/h_MHz": {"HSE06": -14.8, "DD-PBE0": -14.9, "r²SCAN": -13.4, "PBEsol": -9.05}, "η_in_HSE06": 0.21}, {"nucleus": "¹⁷O", "count": 1, "place_Å": "-1.75 -2.31 1.03", "from_the_nearest_atom_with_the_most_spin_Å": 2.99, "neighbours": "2 Ga at 1.89 to 2.01 Å and 1 Li at 1.93 Å", "spin_on_each_atom": {"HSE06": 0.838, "DD-PBE0": 0.848, "r²SCAN": 0.762, "PBEsol": 0.639}, "spin_in_its_sphere_in_HSE06": {"s": 0.013, "p": 0.678}, "isotropic_a_MHz": {"HSE06": -29.4, "DD-PBE0": -30.1, "r²SCAN": -51.3, "PBEsol": -15.4}, "core's_part_of_a_in_HSE06_MHz": 54.5, "axial_b_MHz": {"HSE06": -63.7, "DD-PBE0": -64.4, "r²SCAN": -58.5, "PBEsol": -47.7}, "principal_values_in_HSE06_MHz": [-157, 34.6, 33.9], "axis_of_b_in_HSE06": "-0.23 0.03 0.97", "quadrupole_coupling_eQVzz/h_MHz": {"HSE06": -12.7, "DD-PBE0": -12.9, "r²SCAN": -11.1, "PBEsol": -7.95}, "η_in_HSE06": 0.52}, {"nucleus": "⁶⁹Ga", "count": 1, "place_Å": "-0.70 -3.83 1.43", "from_the_nearest_atom_with_the_most_spin_Å": 3.55, "neighbours": "4 O at 1.82 to 1.89 Å", "spin_on_each_atom": {"HSE06": -0.006, "DD-PBE0": -0.006, "r²SCAN": -0.007, "PBEsol": -0.004}, "spin_in_its_sphere_in_HSE06": {"s": -0.005, "p": -0.01, "d": 0.005}, "isotropic_a_MHz": {"HSE06": -40.5, "DD-PBE0": -40.4, "r²SCAN": -41.2, "PBEsol": -36.3}, "axial_b_MHz": {"HSE06": 0.68, "DD-PBE0": 0.69, "r²SCAN": 0.72, "PBEsol": 0.72}, "principal_values_in_HSE06_MHz": [-41.7, -40.8, -39.2], "axis_of_b_in_HSE06": "-0.23 0.16 0.96", "quadrupole_coupling_eQVzz/h_MHz": {"HSE06": -23.3, "DD-PBE0": -23.5, "r²SCAN": -21.6, "PBEsol": -20.1}, "η_in_HSE06": 0.95}, {"nucleus": "¹⁷O", "count": 1, "place_Å": "-1.21 -2.29 -1.44", "from_the_nearest_atom_with_the_most_spin_Å": 4.95, "neighbours": "3 Ga at 1.86 to 2.00 Å", "spin_on_each_atom": {"HSE06": 0.118, "DD-PBE0": 0.112, "r²SCAN": 0.151, "PBEsol": 0.181}, "spin_in_its_sphere_in_HSE06": {"s": 0.004, "p": 0.106}, "isotropic_a_MHz": {"HSE06": -15.0, "DD-PBE0": -15.1, "r²SCAN": -18.1, "PBEsol": -11.4}, "core's_part_of_a_in_HSE06_MHz": 8.84, "axial_b_MHz": {"HSE06": -10.5, "DD-PBE0": -10.0, "r²SCAN": -13.0, "PBEsol": -14.7}, "principal_values_in_HSE06_MHz": [-36.0, -4.56, -4.51], "axis_of_b_in_HSE06": "-0.23 -0.01 0.97", "quadrupole_coupling_eQVzz/h_MHz": {"HSE06": 3.87, "DD-PBE0": 3.98, "r²SCAN": 3.14, "PBEsol": 2.74}, "η_in_HSE06": 0.11}, {"nucleus": "⁶⁹Ga", "count": 1, "place_Å": "-0.65 -2.33 4.44", "from_the_nearest_atom_with_the_most_spin_Å": 2.01, "neighbours": "6 O at 1.93 to 2.06 Å", "spin_on_each_atom": {"HSE06": -0.007, "DD-PBE0": -0.007, "r²SCAN": -0.008, "PBEsol": -0.006}, "spin_in_its_sphere_in_HSE06": {"s": -0.004, "p": -0.007}, "isotropic_a_MHz": {"HSE06": -33.2, "DD-PBE0": -32.9, "r²SCAN": -34.8, "PBEsol": -37.0}, "axial_b_MHz": {"HSE06": -0.45, "DD-PBE0": -0.45, "r²SCAN": -0.58, "PBEsol": -0.47}, "principal_values_in_HSE06_MHz": [-34.1, -32.9, -32.5], "axis_of_b_in_HSE06": "0.40 0.73 -0.56", "quadrupole_coupling_eQVzz/h_MHz": {"HSE06": 12.3, "DD-PBE0": 12.4, "r²SCAN": 11.3, "PBEsol": 10.6}, "η_in_HSE06": 0.6}, {"nucleus": "⁶⁹Ga", "count": 1, "place_Å": "-0.66 0.81 4.42", "from_the_nearest_atom_with_the_most_spin_Å": 2.02, "neighbours": "6 O at 1.92 to 2.09 Å", "spin_on_each_atom": {"HSE06": -0.007, "DD-PBE0": -0.006, "r²SCAN": -0.007, "PBEsol": -0.005}, "spin_in_its_sphere_in_HSE06": {"s": -0.004, "p": -0.007}, "isotropic_a_MHz": {"HSE06": -32.0, "DD-PBE0": -31.6, "r²SCAN": -32.9, "PBEsol": -34.4}, "axial_b_MHz": {"HSE06": -0.3, "DD-PBE0": -0.31, "r²SCAN": -0.41, "PBEsol": -0.26}, "principal_values_in_HSE06_MHz": [-32.6, -31.7, -31.6], "axis_of_b_in_HSE06": "-0.44 0.69 0.57", "quadrupole_coupling_eQVzz/h_MHz": {"HSE06": 13.0, "DD-PBE0": 13.1, "r²SCAN": 11.8, "PBEsol": 10.8}, "η_in_HSE06": 0.43}], "agreement_between_methods": {"about": "Each is against HSE06. The overlap is 1 − Σ|s − s′|/Σ(|s| + |s′|) over all atoms, and is 1 where their spins are the same. The counts and the mean are over the shells above that have a principal value of 5 MHz or more in HSE06, and the mean is of the changes' sizes, in the principal value whose axis lies nearest to that of HSE06's largest. DD-PBE0 has nearly HSE06's share of exact exchange in this host, so their agreement is little test.", "DD-PBE0": {"overlap_of_the_atoms'_spins": 0.99, "shells_with_the_same_sign_of_a": "7 of 7", "same_strongest_shell": true, "mean_change_in_the_largest_principal_value_percent": 1}, "r²SCAN": {"overlap_of_the_atoms'_spins": 0.93, "shells_with_the_same_sign_of_a": "6 of 6", "same_strongest_shell": true, "mean_change_in_the_largest_principal_value_percent": 9}, "PBEsol": {"overlap_of_the_atoms'_spins": 0.79, "shells_with_the_same_sign_of_a": "7 of 7", "same_strongest_shell": false, "mean_change_in_the_largest_principal_value_percent": 18}}, "host_crystal": {"space_group": "C2/m", "primitive_cell_Å": ["0.0000 3.0398 0.0000", "-1.3888 0.0000 5.6410", "6.1283 -1.5199 0.0022"], "supercell_matrix": [[-2, -2, -1], [-4, 1, 0], [1, -1, -2]], "nearest_image_Å": 12.6}, "run_times": ["a rough start in PBEsol or PBEsol+U, an HSE06 relaxation, and the couplings in HSE06 and then in the three other methods, in VASP (170 atoms): 7,233 s on 32 vCPUs (AMD EPYC)."]}